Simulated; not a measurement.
{"formula": "Ca5In2Sb6", "space_group": "Pbam", "property": "band gap", "method": {"name": "HSE06, without phonons or spin–orbit coupling, but for the values that name the coupling", "program": "dft"}, "notes": ["HSE06's band edges were sought on its k-mesh, at points where the ground state's bands lie at or near their edges, and where its own levels pointed to a narrower gap. So a place that symmetry doesn't fix is usually taken from those bands, and is only rough.", "The change that spin–orbit coupling makes to the gap is from HSE06 made self-consistent with it.", "In our tests on 16 gaps under 4 eV, HSE06 with the coupling was 0.2 eV narrower than measured on average, and it can be 1 eV narrower in an ionic crystal.", "Coordinates of k are in the reciprocal axes of the conventional cell."], "caution": "The crystal's structure or ground state is in some doubt; see the notes after the results.", "values": {"band_gap_eV": 0.63, "gap_type": "direct", "valence_top_at": "near k = (0, 0.43, 0)", "conduction_bottom_at": "near k = (0, 0.43, 0)", "least_direct_gap_eV": 0.63, "band_gap_with_spin_orbit_eV": 0.54, "least_direct_gap_with_spin_orbit_eV": 0.54}, "measured": ["Measured: band gap 0.64 eV (orthorhombic).", "Measured: optical gap 0.64 eV (Ca5Ga2As6 type, optical absorption)."], "structure": {"cell": {"a": 12.085, "b": 14.233, "c": 4.564}, "sites": [["Ca", "2a", 0, 0, 0], ["Ca", "4g", 0.0904, 0.2478, 0], ["Ca", "4g", 0.1772, 0.5148, 0], ["In", "4h", 0.1634, 0.7135, 0.5], ["Sb", "4g", 0.1625, 0.8295, 0], ["Sb", "4h", 0.037, 0.4044, 0.5], ["Sb", "4h", 0.1504, 0.093, 0.5]], "relaxed_in": "r²SCAN+rVV10", "starting_structure": "a calculated one from the Materials Project"}, "ground_state": {"method": "r²SCAN+rVV10", "program": "dft", "energy_above_hull_meV_per_atom": 0, "band_gap_eV": 0.37, "band_gap_with_spin_orbit_eV": 0.3, "magnetic_order": "none"}, "notes_on_the_results": {"notes": ["The coupling changes the ground state's gap, and its direct gaps on average, by so little that the bands are taken not to be inverted by it.", "The remaining notes are on the crystal's structure and ground state.", "The ground state's band edges weren't searched for again with spin–orbit coupling, so its gap with that may be too wide."], "on_the_method": {"known_error": "In our tests on 27 semiconductors to which it gave under 1 eV, HSE06 missed the measured gap by 0.2 eV on average."}}, "run_times": {"this_property": ["HSE06 single point with band energies, 2 runs (26 atoms, 12 k-points, bands at 5 k-points): 47 to 54 s each on 32 vCPUs (AMD EPYC).", "HSE06 single point with band energies (26 atoms, 6 k-points, bands at 6 k-points): 62 s on 16 vCPUs (AMD EPYC).", "HSE06+SOC single point with band energies (26 atoms, 12 k-points, bands at 2 k-points): 8.9 min on 32 vCPUs (Intel Xeon).", "Together these used 5.9 vCPU-hours."]}}